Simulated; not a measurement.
{"formula": "BaSr2Si3O9", "space_group": "P-1", "property": "band gap under pressure", "method": {"name": "r²SCAN, from cells of slightly less and more volume with the shape and atoms relaxed, at 0 K", "program": "dft", "known_error": "In our tests of r²SCAN on nine mostly stiff crystals without moments, the gap's dE/d ln V was on average 1.0 eV from the measured one and its dE/dP 7 meV per GPa, though a soft crystal's error per GPa can be many times that."}, "notes": ["The remaining notes are on the crystal's structure and ground state.", "The gap in r²SCAN is typically 20 to 30% too narrow, by our tests."], "structure": {"cell": {"a": 6.93, "b": 6.949, "c": 9.882, "alpha": 82.87, "beta": 69.8, "gamma": 77.03}, "sites": [["Ba", "2i", 0.1932, 0.0617, 0.1529], ["Sr", "2i", 0.2548, 0.736, 0.5019], ["Sr", "2i", 0.4307, 0.571, 0.831], ["Si", "2i", 0.013, 0.5597, 0.2025], ["Si", "2i", 0.2233, 0.2293, 0.5238], ["Si", "2i", 0.3415, 0.1058, 0.7853], ["O", "2i", 0.0029, 0.3526, 0.6421], ["O", "2i", 0.109, 0.2431, 0.8734], ["O", "2i", 0.1147, 0.6173, 0.761], ["O", "2i", 0.1532, 0.1209, 0.4207], ["O", "2i", 0.2496, 0.4932, 0.1012], ["O", "2i", 0.3081, 0.0535, 0.6361], ["O", "2i", 0.3824, 0.9149, 0.8875], ["O", "2i", 0.3903, 0.3684, 0.4488], ["O", "2i", 0.4764, 0.7708, 0.2482]], "relaxed_in": "r²SCAN", "starting_structure": "a guess, made by putting other elements into another crystal's structure, and relaxing or resizing it with learned potentials"}, "values": {"gap_slope_with_pressure_meV_per_GPa": 77.9, "gap_slope_with_log_volume_eV": -5.78, "least_direct_gap_slope_with_log_volume_eV": -5.78, "hydrostatic_bulk_modulus_GPa": 74.2}, "ground_state": {"method": "r²SCAN", "program": "dft", "energy_above_hull_meV_per_atom": 2, "band_gap_eV": 5.23, "magnetic_order": "none"}, "notes_on_the_results": {"notes": ["With 2% less and more volume (steps of 0.02 in ln V), and the shape and atoms relaxed, the pressure changes by +1.57 and −1.40 GPa, which is a bulk modulus of 74.2 GPa. Each 1% of volume changes a by 0.35%, b by 0.37% and c by 0.34%, and the angles too.", "The r²SCAN gap changes by +118 meV when squeezed and by −114 meV when stretched, so dE/d ln V is −5.78 eV and dE/dP is 77.9 meV per GPa.", "The gap stays direct, so the least direct gap has nearly the same slope."]}, "run_times": {"this_property": ["r²SCAN relaxation in a fixed cell, 9 runs (30 atoms, 112 k-points): from 39 s (4 steps) to 70 s (6 steps) on 16 vCPUs (AMD EPYC), summing to 7.9 min.", "r²SCAN single point with band energies, 3 runs (30 atoms, 24 k-points): from 12 s (bands at 48 k-points) to 19 s (bands at 76 k-points) on 16 vCPUs (AMD EPYC), summing to 50 s.", "Together these used 2.3 vCPU-hours."]}}